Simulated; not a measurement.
{"formula": "Cs2Al2O(PO4)2", "space_group": "P-1", "property": "band gap", "method": {"name": "HSE06, without phonons or spin–orbit coupling, but for the values that name the coupling", "program": "dft"}, "notes": ["Coordinates of k are in the reciprocal axes of the conventional cell."], "values": {"band_gap_eV": 6.8, "gap_type": "indirect", "valence_top_at": "zone-boundary point k = (0.5, −0.5, 0)", "conduction_bottom_at": "Γ", "least_direct_gap_eV": 6.94, "least_direct_gap_at": "Γ", "band_gap_with_spin_orbit_eV": 6.8}, "structure": {"cell": {"a": 4.928, "b": 7.148, "c": 8.073, "alpha": 96.43, "beta": 106.9, "gamma": 108.73}, "sites": [["Cs", "2i", 0.2278, 0.7983, 0.6504], ["Al", "2i", 0.1525, 0.2362, 0.969], ["P", "2i", 0.384, 0.6488, 0.2256], ["O", "1a", 0, 0, 0], ["O", "2i", 0.0893, 0.696, 0.2002], ["O", "2i", 0.2804, 0.4143, 0.1724], ["O", "2i", 0.4001, 0.2643, 0.5876], ["O", "2i", 0.4805, 0.2605, 0.9125]], "relaxed_in": "r²SCAN", "starting_structure": "a calculated one from the Materials Project"}, "ground_state": {"method": "r²SCAN", "program": "dft", "energy_above_hull_meV_per_atom": 0, "band_gap_eV": 5.76, "magnetic_order": "none"}, "notes_on_the_results": {"notes": ["Spin–orbit coupling doesn't change the gap in r²SCAN on this structure, and so is taken not to change HSE06's."], "on_the_method": {"known_error": "In our tests on 19 crystals other than halides to which it gave over 6 eV, HSE06 missed the measured gap, mostly an edge of absorption, by 0.65 eV on average, and was usually too narrow."}}, "run_times": {"this_property": ["HSE06 single point with band energies (15 atoms, 24 k-points, bands at 4 k-points): 17 s on 16 vCPUs (AMD EPYC).", "r²SCAN+SOC single point with band energies (15 atoms, 48 k-points, with a search for the band edges over many further k-points): 12 s on 16 vCPUs (AMD EPYC).", "Together these used 7.7 vCPU-minutes.", "Of these, the runs added for a study of the band edges with spin–orbit coupling (methods run: r²SCAN+SOC) used 3.2 vCPU-minutes.", "A calculation may also rest on runs that weren't added for it."]}}